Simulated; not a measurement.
{"formula": "SrScInCl6", "space_group": "P-31c", "property": "orbital make-up of the electronic states", "method": {"name": "r²SCAN+rVV10, with Löwdin's projections of the states", "program": "our DFT code", "known_error": "In our tests on 61 crystals, our DFT code and VASP agreed within 0.05 eV on a centre and 1 point on a share nine times in ten, but another choice of orbitals often changes a share by 10 to 60% of itself, and typically moves a centre by 0.1 eV, or by 0.3 for an early metal's d and 0.7 for a metal's p."}, "notes": ["Our DFT code projects the states on free atoms' orbitals, made orthogonal by Löwdin's method, and our own script averages over energy, so counts and shares are approximate.", "A shell's centre is the mean energy of the middle 80% of its filled states, over all its element's atoms, and its marks are the means around their 10% and 90% points. Its count includes its share of the bonds, so a formally empty shell has one too.", "Energies are from the valence-band top, and states are counted down to −17 eV. A shell may have gaps between its marks, so its centre is a mean and needn't be a level. Weight in a distant band can pull a mark far out, and the centre too.", "The shares of the highest filled and the lowest empty state are means over any states that are degenerate with them. Those within 0.3 eV can differ, since a flatter band nearby can outweigh that state.", "The rest of the states lies in shells that aren't named, such as most elements' outer s, or in no orbital, as between the atoms. Most metals' empty p shells aren't projected on, so their neighbours' counts and shares take in part of that weight.", "The empty d shell of Sr is projected on for the shares, and not for the counts.", "The d shells of Sr and Sc are wide enough to take in part of the neighbours' states, so their weight in the filled states can be too high.", "These states are calculated without spin–orbit coupling, which would split In 5p.", "The remaining notes are on the crystal's structure and ground state.", "The gap of a halide in r²SCAN+rVV10 is typically 25 to 35% too narrow, by our tests."], "values": {"filled_shells": {"Sc 3d": {"electrons_per_atom": 1.5, "centre_eV": null, "lower_mark_eV": null, "upper_mark_eV": -2.3}, "In 5s": {"electrons_per_atom": 2.0, "centre_eV": -1.89, "lower_mark_eV": -4.7, "upper_mark_eV": -0.3}, "In 5p": {"electrons_per_atom": 0.7, "centre_eV": null, "lower_mark_eV": null, "upper_mark_eV": -2.5}, "Cl 3p": {"electrons_per_atom": 5.6, "centre_eV": -2.88, "lower_mark_eV": -4.0, "upper_mark_eV": -2.0}}, "shares_within_0.3_eV_of_the_valence_band_top_percent": {"In 5s": 53, "Cl 3p": 41, "Sc 3d": 2, "Sr 4d": 1, "the rest": 3}, "shares_within_0.3_eV_of_the_conduction_band_bottom_percent": {"Sc 3d": 85, "Cl 3p": 8, "In 5p": 4, "Sr 4d": 1, "the rest": 3}, "shares_of_the_highest_filled_state_percent": {"In 5s": 52, "Cl 3p": 47, "the rest": 2}, "shares_of_the_lowest_empty_state_percent": {"Sc 3d": 81, "In 5p": 11, "Cl 3p": 3, "Sr 4d": 1, "the rest": 3}}, "structure": {"cell": {"a": 7.141, "c": 12.386}, "sites": [["Sr", "2c", "1/3", "2/3", 0.25], ["Sc", "2d", "2/3", "1/3", 0.25], ["In", "2b", 0, 0, 0], ["Cl", "12i", 0.0406, 0.3907, 0.6329]], "relaxed_in": "r²SCAN+rVV10", "starting_structure": "a calculated one from the Alexandria database"}, "ground_state": {"method": "r²SCAN+rVV10", "program": "our DFT code", "energy_above_hull_meV_per_atom": 48, "magnetic_order": "none"}, "notes_on_the_results": {"notes": ["Part of Sc 3d lies far down, among the s bands, which pull its lower mark down to −11.9 eV, and can pull its centre too, which comes out at −3.93 eV, so neither is given as a value.", "Part of In 5p lies far down, among the s bands, which pull its lower mark down to −15.1 eV, and can pull its centre too, which comes out at −5.80 eV, so neither is given as a value."]}, "run_times": {"this_property": ["Our DFT code, r²SCAN+rVV10 single point with density of states, 2 runs (18 atoms, 48 k-points, 405-point k-mesh for the density of states): 14 to 41 s each on 16 vCPUs.", "Of these, the runs added for the analysis of the shells (methods run: r²SCAN+rVV10) used 11 vCPU-minutes.", "Of these, the runs added for the analysis of the band edges (methods run: r²SCAN+rVV10) used 3.7 vCPU-minutes.", "A calculation may also rest on runs that weren't added for it."]}}